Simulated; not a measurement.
{"formula": "Ba5As4", "space_group": "Cmce", "property": "electronic permittivity and Born charges", "method": {"name": "HSE06 perturbation theory, with the ions held, on the structure from r²SCAN+rVV10", "program": "dft", "known_error": "In our tests of HSE06 on 19 crystals without moments, the electronic permittivity was typically 2% from the measured one, and at worst 35% too low."}, "notes": ["The indices and the reflectance, at normal incidence, hold well below the gap and above the vibrations, and the polarisability is by Clausius and Mossotti's relation. A single permittivity is a mean over directions, and the single index and the reflectance follow from the mean electronic permittivity. The principal indices are listed lowest first, and the birefringence is their spread.", "Tensors have x along a and y in the plane of a and b, and a Born tensor is that of the atom at its site's listed position, with a row for each direction of the field. An element's sites are numbered in the structure's order.", "The structure's stability wasn't tested in HSE06."], "caution": "Some of these results are doubtful; see the notes after them.", "values": {"electronic_permittivity": 8.31, "refractive_index": 2.88, "principal_refractive_indices": [2.863, 2.882, 2.905], "birefringence": 0.041, "reflectance_below_the_gap": 0.235, "electronic_polarisability_Å3_per_formula_unit": 52.5, "electronic_permittivity_tensor": [[8.44, 0, 0], [0, 8.2, 0], [0, 0, 8.31]], "born_charges_e": [{"site": "Ba1", "mean": 2.84, "tensor": [[3.24, 0, 0], [0, 2.7, 0.4], [0, -0.39, 2.58]]}, {"site": "Ba2", "mean": 2.31, "tensor": [[2.29, -0.09, 0.08], [-0.24, 2.29, -0.05], [0.21, -0.07, 2.36]]}, {"site": "As1", "mean": -3.55, "tensor": [[-3.77, 0, 0], [0, -3.42, -0.42], [0, 0.04, -3.46]]}, {"site": "As2", "mean": -2.49, "tensor": [[-2.43, 0, 0], [0, -2.5, 0.06], [0, 0.05, -2.54]]}]}, "structure": {"cell": {"a": 16.849, "b": 8.544, "c": 8.618}, "sites": [["Ba", "4a", 0, 0, 0], ["Ba", "16g", 0.1469, 0.1689, 0.3357], ["As", "8d", 0.198, 0, 0], ["As", "8f", 0, 0.1051, 0.6042]], "relaxed_in": "r²SCAN+rVV10", "starting_structure": "a calculated one from the Open Quantum Materials Database"}, "ground_state": {"method": "r²SCAN+rVV10", "program": "dft", "energy_above_hull_meV_per_atom": 0, "magnetic_order": "none"}, "notes_on_the_results": {"notes": ["Where the gap without exact exchange is narrow or closed, as it is here, HSE06's electronic permittivity can be far off.", "The remaining notes are on the crystal's structure and ground state.", "At its size, the gap in r²SCAN+rVV10 is typically 20 to 40% too narrow, by our tests, and can be under half the real one."]}, "run_times": {"this_property": ["HSE06 single point (18 atoms, 3×3×3 k-mesh): 67 s on 16 vCPUs (Intel Xeon).", "HSE06 DFPT permittivity and Born charges with their ground state (18 atoms, 3×3×3 k-mesh, further k-points of its own for the field's response): 3.5 min on 32 vCPUs (Intel Xeon).", "Together these used 2.2 vCPU-hours."]}}